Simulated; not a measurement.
{"series": "Ce on Bi's site in different crystals", "what_changes": "the host, in order of its band gap", "about": "These values are gathered from the members' own records, and the series may have further members that aren't given here. A pair of members is compared in the methods that have both. The methods disagree on it if two put it in opposite orders, each by more than any stated margin, and it's otherwise too close to tell if one is within that margin. Signs are counted likewise. A percentage is null where the mean size is within the margin. Agreement between methods doesn't show that they're right.", "quantities": [{"quantity": "formation energy from the elements at 0 K, with the Fermi level in mid-gap, in eV", "methods_and_checks": ["The guest comes from its element at 0 K, and any atom that it replaces returns to its own, so no compound limits their chemical potentials. The Fermi level is in the middle of HSE06's gap, and each method has its own lowest charge there. The elements have r²SCAN's structures and magnetic orders in each method, but for weak moments and moves worth under 0.05 eV, and any change that r²SCAN found in a larger supercell is added in each. Unless it's noted otherwise, the r²SCAN and rev-vdW-DF2 values are VASP's, shifted by our DFT code's difference from it on single points in r²SCAN. The HSE06 value comes from the same code and supercells as its levels, with no dispersion forces. The rev-vdW-DF2 value comes from single points in VASP on r²SCAN's structures and spins, at each charge within 0.5 eV of the lowest in r²SCAN. HSE06's and rev-vdW-DF2's formation energies haven't been checked against measurements."], "members": [{"member": "BiSbTe3 (P2/m)", "note": "HSE06's value rests on elemental Ce, and a hybrid is poorly suited to a metal with partly filled d bands.", "r²SCAN+rVV10": -3.2, "HSE06": -4.15, "rev-vdW-DF2": -2.34}, {"member": "Bi2Se3 (R-3m)", "note": "HSE06's value rests on elemental Ce, and a hybrid is poorly suited to a metal with partly filled d bands.", "r²SCAN+rVV10": -4.08, "HSE06": -5.0}, {"member": "Bi2Te3 (R-3m)", "note": "HSE06's value rests on elemental Ce, and a hybrid is poorly suited to a metal with partly filled d bands.", "r²SCAN+rVV10": -3.26, "HSE06": -4.21, "rev-vdW-DF2": -2.34}], "agreement": {"margin": 0.1, "all methods": {"on_each_member's_sign": {"agree": 3, "disagree": 0}, "on_each_pair's_order": {"agree": 2, "disagree": 0, "too_close_to_tell": 1}}, "HSE06 against r²SCAN+rVV10": {"on_each_member's_sign": {"agree": 3, "disagree": 0}, "on_each_pair's_order": {"agree": 2, "disagree": 0, "too_close_to_tell": 1}, "mean_difference": -0.94, "mean_absolute_difference_as_percent_of_the_mean_size": 26.8, "mean_absolute_difference_in_changes_between_members_as_percent_of_their_mean_size": 3.4}, "rev-vdW-DF2 against r²SCAN+rVV10": {"on_each_member's_sign": {"agree": 2, "disagree": 0}, "on_each_pair's_order": {"agree": 0, "disagree": 0, "too_close_to_tell": 1}, "mean_difference": 0.89, "mean_absolute_difference_as_percent_of_the_mean_size": 27.6, "mean_absolute_difference_in_changes_between_members_as_percent_of_their_mean_size": null}}}]}